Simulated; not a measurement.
{"formula": "Ga2SbAs", "space_group": "I-42d", "property": "vacancy", "of": {"defect": "Ga vacancy", "charge": 0}, "method": {"name": "r²SCAN+rVV10 supercell, relaxed in a fixed cell", "program": "dft", "known_error": "In 25 pure metals the vacancy's energy was 0.3 eV from the measured one on average and up to 1.1 eV off, and five vacancies other than O's in compounds with a gap were 0.2 to 1.1 eV too low; no alloy or metallic compound was checked, and of magnetic compounds only two oxides, whose O vacancies were 0.3 and 0.9 eV too high."}, "notes": ["It is in a supercell of 64 atoms that repeats every 11.8 Å.", "In the compound the chemical potential of Ga is at most its element's, and wherever it is lower, the vacancy costs less by as much.", "The search can miss a lower form, in which a neighbouring anion moves into the empty site. Our studies of charges, which also began from that form, put 8 of 47 such vacancies 0.3 to 1.2 eV lower when neutral.", "This functional tends to spread holes that may really be localised, with a distortion and a deep level, and no starting structure was made to localise a single one.", "Only the neutral defect was calculated, though in a crystal with a gap a charged one may cost less.", "The values leave out spin–orbit coupling.", "The remaining notes are on the crystal's structure and ground state.", "Without spin–orbit coupling, a narrow gap in r²SCAN+rVV10 of a compound of Sb, Te, Hg or Tl can be too wide as well as too narrow.", "With spin–orbit coupling a gap in r²SCAN+rVV10 is usually too narrow, so it needn't be nearer the real one than the gap without."], "caution": "Some of these results are doubtful; see the notes after them.", "values": {"formation_energy_with_its_atom_put_in_its_element_eV": 2.65, "the_same_with_no_atom_moved_eV": 3.24, "element_as": "α-Ga (space group Cmce)", "change_of_net_moment_muB": null}, "structure": {"cell": {"a": 5.88, "c": 11.717}, "sites": [["Ga", "8d", 0.2749, 0.25, 0.125], ["Sb", "4a", 0, 0, 0], ["As", "4b", 0, 0, 0.5]], "relaxed_in": "r²SCAN+rVV10", "starting_structure": "a calculated one from the Alexandria database"}, "ground_state": {"method": "r²SCAN+rVV10", "program": "dft", "energy_above_hull_meV_per_atom": 17, "magnetic_order": "none"}, "notes_on_the_results": {"notes": ["Relaxing moves the nearest atoms: 2 As by 0.23 Å inwards; 2 Sb by 0.35 Å inwards. The only distance that shortens by 0.4 Å or more, to under 3.6 Å, is Sb–Sb, from 4.15 to 3.44 Å.", "It has no moment in this cell, where both spins share an odd number of electrons equally, though a lone vacancy would have at least one unpaired. The crystal's gap in r²SCAN+rVV10 is 0.70 eV, and the vacancy leaves 3.0 holes in the valence band or near it. Electrons or holes crowd the band of so small a cell, and an estimate of that, 0.22 eV, has been taken off the energy. Even so, the vacancy's energy can lie 0.5 eV from a lone one's.", "A learned potential (PET-OMat) gave DFT its first guess, and found no other low minimum by pushing the atoms around this vacancy. From the undistorted crystal, DFT reached the same energy. Four further starting structures for DFT had a new bond between two of the vacancy's anions. Those gave no clearly lower form."]}, "run_times": {"this_property": ["The learned potential PET-OMat, relaxations of a supercell with a vacancy (63 atoms, 1 defect position): 33 s on 16 vCPUs (AMD EPYC).", "r²SCAN+rVV10 relaxation in a fixed cell, 13 runs (9 k-points): from 50 s (64 atoms, 4 steps) to 2.1 min (63 atoms, 8 steps) on 16 vCPUs (AMD EPYC), summing to 19 min.", "r²SCAN+rVV10 single point, 13 runs (63 atoms, spin-polarised): from 58 s (9 k-points) to 6.4 min (32 k-points) on 16 vCPUs, summing to 27 min.", "r²SCAN+rVV10 single point, 4 runs: from 10 s (8 atoms, 256 k-points) to 3.9 min (63 atoms, 9 k-points, spin-polarised) on 4 vCPUs, summing to 6.9 min.", "Together these used 13 vCPU-hours.", "Its runs, timed or not, include those on the perfect crystal, but not any shared ones behind its element's energy."]}}